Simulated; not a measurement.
{"material": "amorphous Zr₀.₉Si₀.₁O₂ on GaP", "family": "amorphous insulators on silicon, germanium and other cubic channels", "design": {"channel": "GaP", "host": "Zr", "guest": "Si", "share": 0.1, "nitrogen": 0}, "what": "one cell of amorphous Zr₀.₉Si₀.₁O₂", "formula": "Zr30O66Si3", "method": "Quenched from the melt with the learned potential PET-MAD, which also gave the vibrations, and relaxed with its cell in r²SCAN (our DFT code). The gap with vibrations is from one snapshot, so its difference from the gap at rest is noisy. A gap is at Γ. It passes over one filled level for every 20 anions, and up to as many empty ones that are spread over fewer than ten atoms. The optical permittivity is from r²SCAN in VASP.", "check_against_measurements": {"summary": "This method failed its check, against internal photoemission from one group on 12 channels and photoemission from seven groups on silicon. Between channels, a change in the insulator's conduction edge over the channel's valence edge was 0.68 eV off (root mean square), where 0.5 was allowed and predicting no change gives 0.70. A change of insulator was 0.69 eV off for electrons, against 0.64, and 0.87 for holes, against 0.92. Without silica, both were about twice as far off as predicting no change. Against internal photoemission, the conduction edges of insulators other than silica lay 0.5 eV too low on silicon, on average, and 0.5 eV too high on germanium. Barriers for holes were 0.7 eV too high on average, and Al₂O₃'s and HfO₂'s on silicon 0.9 to 2.3 eV too high. Nine of the alloy channels weren't compared, SiGe among them. The channel's gap, which the barrier for electrons subtracts, is unchecked, as are the density, the permittivity and the bonds.", "properties": {}}, "caveats": ["By our own rule, a cell is partly crystallised if its cations' strongest Bragg peak is over half a perfect crystal's. Glassy ones have 0.15 to 0.4 of it, and some lie between.", "The hybrid's gaps of these glasses can miss those of real films by about 2 eV either way. Silica's is 9.9 eV against a measured 8.9 (Afanas'ev and Stesmans, 2000)."], "quench_ps": 14.1, "partly_crystallised": false, "density_g_cm3": 4.902, "optical_permittivity_zz": 4.198, "gap_ev": {"r2scan": 4.511, "hse06": 5.616, "dielectric_dependent_pbe0": 6.271, "dielectric_dependent_pbe0_with_vibrations": 5.688}, "cations": {"Si": {"anions_around": 4.0, "median_bond_angstrom": 1.631}, "Zr": {"anions_around": 6.367, "median_bond_angstrom": 2.123}}, "largest_force_left_ev_angstrom": 0.02, "structure_from_learned_potential": {"lattice_angstrom": [[10.974, 0.0, 0.0], [0.0, 10.974, 0.0], [0.0, 0.0, 10.974]], "sites_fractional": [["O", 0.3351, 0.5805, 0.4027], ["Zr", 0.2224, 0.2546, 0.2984], ["Zr", 0.8058, 0.18, 0.0935], ["Zr", 0.808, 0.5151, 0.3624], ["O", 0.5025, 0.9579, 0.9081], ["O", 0.8141, 0.137, 0.8963], ["O", 0.877, 0.7738, 0.5748], ["Zr", 0.1429, 0.1802, 0.0272], ["Zr", 0.301, 0.4498, 0.5223], ["Zr", 0.5531, 0.6156, 0.6722], ["O", 0.1014, 0.3384, 0.9239], ["O", 0.4523, 0.2104, 0.5791], ["Zr", 0.3461, 0.1497, 0.735], ["Zr", 0.4667, 0.1344, 0.0104], ["O", 0.2152, 0.8913, 0.7633], ["O", 0.2249, 0.1065, 0.1778], ["O", 0.9891, 0.1063, 0.105], ["O", 0.0046, 0.7328, 0.7857], ["Zr", 0.5787, 0.326, 0.6817], ["O", 0.0563, 0.1151, 0.8689], ["Zr", 0.3857, 0.8214, 0.8202], ["Si", 0.6859, 0.472, 0.8843], ["O", 0.4058, 0.962, 0.6697], ["O", 0.2435, 0.7815, 0.9808], ["O", 0.4502, 0.2749, 0.1185], ["O", 0.8498, 0.3427, 0.4336], ["O", 0.4644, 0.4563, 0.5987], ["O", 0.2983, 0.133, 0.9206], ["O", 0.1754, 0.5365, 0.6273], ["Zr", 0.5482, 0.8575, 0.0781], ["O", 0.7569, 0.3623, 0.8063], ["O", 0.5555, 0.4756, 0.8132], ["Zr", 0.3084, 0.9484, 0.2728], ["O", 0.143, 0.7651, 0.5359], ["O", 0.6614, 0.4404, 0.0251], ["O", 0.6704, 0.0034, 0.6622], ["O", 0.7214, 0.296, 0.2251], ["Zr", 0.0206, 0.6651, 0.6137], ["O", 0.9808, 0.4507, 0.7564], ["O", 0.4481, 0.5411, 0.1705], ["O", 0.646, 0.0916, 0.0373], ["O", 0.141, 0.9933, 0.4144], ["Zr", 0.1763, 0.4499, 0.7909], ["O", 0.5774, 0.7956, 0.7231], ["O", 0.4363, 0.9969, 0.1399], ["O", 0.165, 0.5992, 0.1328], ["Zr", 0.0618, 0.1573, 0.5262], ["O", 0.0509, 0.1913, 0.3381], ["O", 0.6191, 0.5104, 0.3228], ["Si", 0.7565, 0.8246, 0.3281], ["O", 0.0222, 0.9839, 0.6353], ["O", 0.7135, 0.8531, 0.9742], ["Zr", 0.7557, 0.192, 0.3937], ["O", 0.8992, 0.3324, 0.0269], ["O", 0.7041, 0.9084, 0.444], ["O", 0.9289, 0.4946, 0.2336], ["O", 0.4745, 0.7269, 0.9712], ["O", 0.5455, 0.7084, 0.5031], ["O", 0.3813, 0.6745, 0.7217], ["Zr", 0.3357, 0.6233, 0.0519], ["O", 0.8879, 0.8688, 0.2774], ["O", 0.1795, 0.3134, 0.4745], ["O", 0.2814, 0.3238, 0.7196], ["O", 0.8156, 0.0875, 0.2501], ["O", 0.6411, 0.8122, 0.2326], ["Zr", 0.9987, 0.017, 0.275], ["Zr", 0.2299, 0.9172, 0.5631], ["Zr", 0.0456, 0.9379, 0.8136], ["Zr", 0.9373, 0.2709, 0.845], ["O", 0.7095, 0.2529, 0.5857], ["Zr", 0.0228, 0.4673, 0.0913], ["O", 0.3975, 0.3345, 0.3736], ["O", 0.5772, 0.1579, 0.3838], ["Zr", 0.8498, 0.4, 0.6168], ["O", 0.1387, 0.8844, 0.2114], ["Zr", 0.6907, 0.0016, 0.854], ["O", 0.1541, 0.3362, 0.1485], ["Zr", 0.5708, 0.3989, 0.1764], ["O", 0.216, 0.1046, 0.6167], ["O", 0.8474, 0.9108, 0.7879], ["Zr", 0.0943, 0.7658, 0.0815], ["O", 0.5173, 0.1982, 0.8183], ["O", 0.9562, 0.6355, 0.0218], ["O", 0.9846, 0.873, 0.9818], ["O", 0.9563, 0.2385, 0.6573], ["O", 0.7793, 0.6875, 0.3702], ["O", 0.3797, 0.8866, 0.4411], ["Zr", 0.5462, 0.8885, 0.5639], ["O", 0.6932, 0.4961, 0.6118], ["O", 0.3442, 0.1156, 0.3727], ["O", 0.2786, 0.5236, 0.9168], ["Zr", 0.4786, 0.6521, 0.3317], ["Zr", 0.8403, 0.9416, 0.5926], ["Si", 0.448, 0.2044, 0.4294], ["O", 0.9252, 0.5379, 0.5159], ["O", 0.3965, 0.7754, 0.2085], ["O", 0.8947, 0.0745, 0.4642], ["O", 0.7469, 0.6037, 0.8581], ["Zr", 0.8566, 0.7433, 0.9043]]}, "structure_after_r2scan": {"lattice_angstrom": [[10.519, 0.283, 0.452], [0.283, 11.458, -0.229], [0.452, -0.229, 10.929]], "sites_fractional": [["O", 0.3326, 0.5519, 0.4133], ["Zr", 0.2518, 0.2594, 0.2768], ["Zr", 0.799, 0.1504, 0.0845], ["Zr", 0.8134, 0.5156, 0.3491], ["O", 0.4858, 0.9534, 0.9253], ["O", 0.836, 0.094, 0.8822], ["O", 0.9077, 0.7846, 0.5437], ["Zr", 0.1157, 0.2043, 0.0328], ["Zr", 0.3103, 0.422, 0.5337], ["Zr", 0.5414, 0.6168, 0.6804], ["O", 0.0758, 0.3831, 0.9287], ["O", 0.4251, 0.2426, 0.5775], ["Zr", 0.3099, 0.1958, 0.7479], ["Zr", 0.4301, 0.1162, 0.0403], ["O", 0.1858, 0.9035, 0.7885], ["O", 0.2468, 0.1213, 0.1512], ["O", 0.0058, 0.0713, 0.0825], ["O", 0.0128, 0.6696, 0.7576], ["Zr", 0.5714, 0.3341, 0.6956], ["O", 0.0796, 0.1564, 0.8463], ["Zr", 0.3654, 0.8267, 0.8377], ["Si", 0.6784, 0.4731, 0.8967], ["O", 0.3957, 0.9377, 0.6836], ["O", 0.2381, 0.7857, 0.9941], ["O", 0.4269, 0.2708, 0.137], ["O", 0.8502, 0.3464, 0.4119], ["O", 0.4703, 0.462, 0.6087], ["O", 0.2891, 0.1603, 0.9304], ["O", 0.1799, 0.5376, 0.6174], ["Zr", 0.5509, 0.8419, 0.0844], ["O", 0.7486, 0.3588, 0.8098], ["O", 0.5479, 0.4884, 0.8266], ["Zr", 0.3151, 0.9421, 0.2986], ["O", 0.1792, 0.77, 0.5319], ["O", 0.6504, 0.426, 0.0321], ["O", 0.6693, 0.9911, 0.6641], ["O", 0.7013, 0.269, 0.2234], ["Zr", 0.0423, 0.6638, 0.5707], ["O", 0.9729, 0.4418, 0.742], ["O", 0.4346, 0.5356, 0.1749], ["O", 0.6304, 0.1027, 0.0163], ["O", 0.1474, 0.9909, 0.4225], ["Zr", 0.1391, 0.5099, 0.7975], ["O", 0.5771, 0.7861, 0.7258], ["O", 0.4514, 0.9858, 0.1658], ["O", 0.1554, 0.635, 0.1691], ["Zr", 0.0782, 0.1587, 0.5134], ["O", 0.0709, 0.1821, 0.3214], ["O", 0.6183, 0.5093, 0.3198], ["Si", 0.7756, 0.8161, 0.3128], ["O", 0.0228, 0.9972, 0.6444], ["O", 0.7126, 0.848, 0.9658], ["Zr", 0.7591, 0.1957, 0.3918], ["O", 0.9105, 0.273, 0.0257], ["O", 0.7194, 0.8953, 0.4377], ["O", 0.9098, 0.4869, 0.1941], ["O", 0.4777, 0.7221, 0.975], ["O", 0.5339, 0.7003, 0.5082], ["O", 0.3604, 0.6731, 0.754], ["Zr", 0.3356, 0.635, 0.0623], ["O", 0.914, 0.8557, 0.2479], ["O", 0.1854, 0.3072, 0.4631], ["O", 0.2533, 0.36, 0.7299], ["O", 0.8223, 0.0773, 0.2462], ["O", 0.6629, 0.811, 0.22], ["Zr", 0.0095, 0.0212, 0.2739], ["Zr", 0.224, 0.924, 0.5938], ["Zr", 0.0086, 0.9847, 0.8354], ["Zr", 0.9399, 0.2903, 0.8345], ["O", 0.7089, 0.2682, 0.5779], ["Zr", 0.0665, 0.497, 0.0893], ["O", 0.4284, 0.3227, 0.3662], ["O", 0.5874, 0.1291, 0.4132], ["Zr", 0.8569, 0.4034, 0.5977], ["O", 0.1558, 0.9025, 0.2065], ["Zr", 0.6815, 0.9842, 0.8531], ["O", 0.155, 0.3472, 0.1522], ["Zr", 0.5563, 0.3879, 0.1887], ["O", 0.226, 0.1117, 0.6149], ["O", 0.8525, 0.8868, 0.7728], ["Zr", 0.0702, 0.7845, 0.0991], ["O", 0.4936, 0.2125, 0.7985], ["O", 0.9792, 0.6416, 0.0069], ["O", 0.9776, 0.8601, 0.9646], ["O", 0.9547, 0.242, 0.6437], ["O", 0.8008, 0.6845, 0.3504], ["O", 0.3932, 0.898, 0.4533], ["Zr", 0.5486, 0.8752, 0.567], ["O", 0.7062, 0.5127, 0.6219], ["O", 0.3477, 0.12, 0.3689], ["O", 0.2369, 0.5362, 0.9539], ["Zr", 0.466, 0.6383, 0.3428], ["Zr", 0.8513, 0.9423, 0.5821], ["Si", 0.4517, 0.1963, 0.4339], ["O", 0.9431, 0.5315, 0.4915], ["O", 0.3997, 0.7676, 0.2233], ["O", 0.9011, 0.0757, 0.457], ["O", 0.7546, 0.5913, 0.8886], ["Zr", 0.8698, 0.7287, 0.8877]]}, "run_times": ["r²SCAN and HSE06 on the channel's crystal in our DFT code (8 atoms): 15 s on 16 vCPUs (AMD EPYC).", "melt, quench and vibrations of the glass with PET-MAD, 6 runs (99 atoms): 1,009 to 1,249 s each on 4 vCPUs (Intel Xeon).", "r²SCAN relaxation of the glass in our DFT code, 6 runs (99 atoms): 98 to 351 s each on 16 vCPUs (AMD EPYC, Intel Xeon).", "levels of the glass in our DFT code, once with HSE06 and twice with dielectric-dependent PBE0, 6 runs (99 atoms): 183 to 368 s each on 16 vCPUs (AMD EPYC).", "melt and quench of the insulator on the channel with PET-MAD, 10 runs (217 atoms): 1,034 to 1,223 s each on 16 vCPUs (AMD EPYC, Intel Xeon).", "r²SCAN relaxation of the stack in our DFT code, 10 runs (217 atoms): 123 to 203 s each on 16 vCPUs (AMD EPYC)."]}